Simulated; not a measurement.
{"reaction": "WCl5(OtBu) → WCl5 + OtBu", "what": "Loss of OtBu from (tert-butoxo)pentachlorotungsten as a radical, in the gas", "ligands": {"OtBu": "tert-butoxo"}, "about": "Each species is calculated as one uncharged molecule in vacuum, in its lowest form found, whatever its form in a real solid, liquid or vapour. Molecules are chosen to fill series, and some have never been made.", "series": ["Loss of X from WCl5X as a radical, in the gas", "Loss of OtBu from W(OtBu)Z5 as a radical, in the gas"], "method": {"program": "The DFT code, in Gaussian basis sets, with all electrons and scalar relativity (X2C).", "structures": "Shapes, conformers and spins were searched with the learned potential OrbMol-v2. The lowest few of each spin were then relaxed in PBE0-D3(BJ), which also gave the harmonic vibrations. That used x2c-TZVPPall on C and H, and the energies' basis on other atoms.", "energies": "Single points on those structures, each with a search for lower electronic states, in x2c-TZVPPall (quadruple zeta from K on) with added diffuse functions, and with no counterpoise correction. Open shells are unrestricted, and so is a singlet where that lowers it. Each species has the spin that is lowest in ωB97M-V, which is the main method. ωB97M(2) is a double hybrid. Its second-order term can fail badly for a partly filled d shell, above all in the first row.", "CCSD(T)": "On restricted Hartree–Fock orbitals, in x2c-TZVPPall, plus MP2's change on going to x2c-QZVPPall with added diffuse functions. Hf to Hg instead have cc-pwCVTZ-PP and cc-pwCVQZ-PP, with core potentials. The valence is correlated, with any shells just under it, and the rest is frozen. It isn't extrapolated to a complete basis.", "thermal_terms": "An ideal gas at 1 bar, of rigid rotors with PBE0-D3(BJ)'s unscaled harmonic vibrations. The entropy of modes under about 100 cm⁻¹ is damped by Grimme's formula. Only one conformer counts, so entropies and free energies of floppy molecules are rough. All the methods share these terms, and the spin–orbit shift.", "charges_and_bond_orders": "Intrinsic charges and spin populations come from the DFT code's own form of intrinsic atomic orbitals, and bond orders are Wiberg–Mayer indices in similar orbitals.", "spin_orbit_coupling": "Its shift is that of self-consistent two-component PBE0, in a triple-zeta basis with spin–orbit core potentials on heavy atoms. A light degenerate radical has its first-order lowering instead, and a free F, Cl or Br atom has its hydride's shift plus that lowering (an atom's from the DFT code's built-in PBE atom)."}, "check_against_measurements": "This reaction counts as unchecked, as the check had too few cases like it. On 30 measured transition metals' bond enthalpies (nearly all to F, Cl or methyl, and none of them to Zr or Hf), ωB97M-V is off by a mean of 18 kJ/mol (4.8%), and passes the marks that were set beforehand.", "check_of_the_search": "Of 139 random reactions that were searched again, with 2.5 times the effort and other random starts, 0 of 263 species and 2 of 32 saddles came out over 4 kJ/mol lower. The largest fall in a barrier was 41 kJ/mol (13%). The reaction enthalpies moved by a mean of 0.1 kJ/mol (0.04%). That leaves out 1 whose repeat hadn't ended.", "doubts": ["WCl5 has a degenerate ground state, whose spin–orbit lowering (about 13 kJ/mol to first order) is treated only roughly, and may be missed in part or wholly. Every method shares that error.", "Some of these results are doubtful; see the notes after them."], "products_less_reactants": {"enthalpy_at_298_K_kJ_per_mol": {"ωB97M-V": 262.5, "PBE0-D3(BJ)": 274.4, "r²SCAN-D4": 293.6, "ωB97M(2)": 299.0, "CCSD(T)": 297.7}, "agreement": "The 5 values agree on its sign. They span 36 kJ/mol, or 14% of ωB97M-V's.", "its_parts_kJ_per_mol": {"ωB97M-V electronic energy": 282.8, "spin–orbit shift": -10.4, "PBE0-D3(BJ) zero-point energy": -10.9, "heating to 298 K": 1.1}, "PBE0-D3(BJ)_entropy_at_298_K_J_per_mol_K": 188, "ωB97M-V_Gibbs_energy_at_1_bar_kJ_per_mol": {"298 K": 206, "500 K": 167, "700 K": 128}, "D3(BJ)_dispersion's_part_of_PBE0's_value_kJ_per_mol": 26.2}, "the_broken_bond_in_PBE0-D3(BJ)": {"ligand": "OtBu", "distances_Å": {"W–O": 1.788}, "bond_order": 1.22, "relaxed_force_constant_N_per_m": 554, "ligand's_intrinsic_charge_e": -0.01, "ligand's_Bader_charge_e": -0.29, "electronic_energy_to_part_the_unrelaxed_fragments_kJ_per_mol": 416, "their_relaxation_afterwards_kJ_per_mol": {"the rest": -113, "the ligand": -9}}, "ceilings_on_the_rate": {"method": "A rough ceiling, as no path was searched: the equilibrium constant, times the rate at which the two products would rejoin if every collision of hard spheres 5 Å across did so, and at most kT/h. A barrier to rejoining, a change of spin or the need to line up makes the real rate lower, perhaps by powers of ten. It's the forward rate alone, in the high-pressure limit, so a small molecule at a reactor's pressure can be far slower, and a surface far faster. The rates aren't checked against measurements, and an error of 10 kJ/mol changes one 8-fold at 300 °C. The methods share their entropies, whose error can be tenfold too, and isn't in the spread.", "200 °C": {"log10_of_the_rate_per_s": {"ωB97M-V": -9.3, "PBE0-D3(BJ)": -10.6, "r²SCAN-D4": -12.7, "ωB97M(2)": -13.3, "CCSD(T)": -13.2}, "spread_across_methods_in_powers_of_ten": 4.0, "in_ωB97M-V": {"set_by": "the products' parting", "ΔH_kJ_per_mol": 261, "log10_of_the_prefactor_of_exp(−ΔH/RT)_per_s": 19.5}}, "300 °C": {"log10_of_the_rate_per_s": {"ωB97M-V": -4.3, "PBE0-D3(BJ)": -5.3, "r²SCAN-D4": -7.1, "ωB97M(2)": -7.6, "CCSD(T)": -7.5}, "spread_across_methods_in_powers_of_ten": 3.3, "in_ωB97M-V": {"set_by": "the products' parting", "ΔH_kJ_per_mol": 260, "log10_of_the_prefactor_of_exp(−ΔH/RT)_per_s": 19.4}}, "400 °C": {"log10_of_the_rate_per_s": {"ωB97M-V": -0.7, "PBE0-D3(BJ)": -1.6, "r²SCAN-D4": -3.1, "ωB97M(2)": -3.5, "CCSD(T)": -3.4}, "spread_across_methods_in_powers_of_ten": 2.8, "in_ωB97M-V": {"set_by": "the products' parting", "ΔH_kJ_per_mol": 259, "log10_of_the_prefactor_of_exp(−ΔH/RT)_per_s": 19.4}}}, "species": [{"species": "WCl5(OtBu)", "name": "(tert-butoxo)pentachlorotungsten", "formula": "C4H9Cl5OW", "spin": "singlet", "starts_relaxed": {"by the learned potential": 32, "by DFT, until clearly higher": 2}, "in_PBE0-D3(BJ)": {"bonds_to_the_centre": [{"ligand": "Cl", "count": 3, "distances_Å": {"W–Cl": 2.307}, "bond_order": 0.86, "relaxed_force_constant_N_per_m": 200, "ligand's_intrinsic_charge_e": -0.29}, {"ligand": "Cl", "count": 1, "distances_Å": {"W–Cl": 2.296}, "bond_order": 0.88, "relaxed_force_constant_N_per_m": 212, "ligand's_intrinsic_charge_e": -0.28}, {"ligand": "Cl", "count": 1, "distances_Å": {"W–Cl": 2.323}, "bond_order": 0.83, "relaxed_force_constant_N_per_m": 185, "ligand's_intrinsic_charge_e": -0.31}, {"ligand": "OtBu", "count": 1, "distances_Å": {"W–O": 1.788}, "bond_order": 1.22, "relaxed_force_constant_N_per_m": 554, "ligand's_intrinsic_charge_e": -0.01}], "angles_degrees": {"Cl–W–Cl": [87, 89, 90, 177, 178], "Cl–W–O": [89, 91, 93, 176]}, "centre's_charge_e": {"intrinsic": 1.48, "Bader": 2.75}, "dipole_moment_D": 5.66, "highest_filled_level_eV": -8.54, "orbital_gap_eV": 3.93, "zero_point_energy_kJ_per_mol": 349.1, "entropy_at_298_K_J_per_mol_K": 541, "strongest_harmonic_infrared_bands_[cm⁻¹,km/mol]": [[337, 58], [357, 278], [397, 58], [1040, 542], [1190, 134]], "atoms_Å": "W 0.000 0.000 0.000; Cl -1.947 0.765 -0.973; Cl 0.220 2.001 1.103; Cl -1.258 -0.836 1.735; Cl 1.891 -0.782 1.065; Cl -0.275 -2.057 -1.043; C 2.270 2.092 -2.625; C 1.679 0.695 -2.641; C 2.749 -0.381 -2.654; C 0.661 0.513 -3.751; O 0.965 0.546 -1.403; H 2.951 2.214 -1.783; H 1.482 2.843 -2.554; H 2.825 2.257 -3.549; H 2.298 -1.371 -2.599; H 3.319 -0.306 -3.581; H 3.431 -0.258 -1.813; H 1.163 0.614 -4.714; H 0.205 -0.475 -3.695; H -0.123 1.266 -3.683"}}, {"species": "WCl5", "name": "tungsten pentachloride", "formula": "Cl5W", "spin": "doublet", "⟨S²⟩_in_ωB97M-V": 0.755, "starts_relaxed": {"by the learned potential": 16, "by DFT, until clearly higher": 6}, "in_PBE0-D3(BJ)": {"bonds_to_the_centre": [{"ligand": "Cl", "count": 2, "distances_Å": {"W–Cl": 2.3}, "bond_order": 0.88, "relaxed_force_constant_N_per_m": 226, "ligand's_intrinsic_charge_e": -0.32}, {"ligand": "Cl", "count": 2, "distances_Å": {"W–Cl": 2.233}, "bond_order": 1.04, "relaxed_force_constant_N_per_m": 250, "ligand's_intrinsic_charge_e": -0.21}, {"ligand": "Cl", "count": 1, "distances_Å": {"W–Cl": 2.219}, "bond_order": 1.07, "relaxed_force_constant_N_per_m": 264, "ligand's_intrinsic_charge_e": -0.18}], "angles_degrees": {"Cl–W–Cl": [89, 91, 116, 122, 177]}, "centre's_charge_e": {"intrinsic": 1.24, "Bader": 2.3}, "centre's_intrinsic_spin_population": 0.86, "dipole_moment_D": 0.67, "highest_filled_level_eV": -6.97, "orbital_gap_eV": 2.32, "zero_point_energy_kJ_per_mol": 17.0, "entropy_at_298_K_J_per_mol_K": 407, "strongest_harmonic_infrared_bands_[cm⁻¹,km/mol]": [[120, 22], [369, 156], [397, 149], [417, 9], [426, 81]], "atoms_Å": "W 0.000 0.000 0.000; Cl 0.737 0.326 -2.154; Cl -2.106 0.159 -0.725; Cl -0.787 -0.233 2.148; Cl 1.057 -1.947 0.122; Cl 0.979 1.917 0.596"}}, {"species": "OtBu", "name": "tert-butoxyl radical", "formula": "C4H9O", "smiles": "CC(C)(C)[O]", "spin": "doublet", "⟨S²⟩_in_ωB97M-V": 0.754}], "notes_on_the_results": {"doubts": ["ωB97M-V's reaction energy is 35 kJ/mol below CCSD(T)'s 318 (both electronic), so the main value is unsure."]}, "run_times": ["search over shapes, conformers and spins, with the learned potential OrbMol-v2, 3 runs (6 to 20 atoms): 15 to 189 s each on 4 vCPUs (AMD EPYC, Intel Xeon).", "PBE0-D3(BJ) relaxations and vibrations, in the DFT code (20 atoms): 542 s on 16 vCPUs (AMD EPYC).", "single points in four functionals, with PBE0's charges and bond orders, in the DFT code (20 atoms): 234 s on 16 vCPUs (AMD EPYC).", "PBE0-D3(BJ) relaxations and vibrations, in the DFT code, 2 runs (6 to 14 atoms): 50 to 1,772 s each on 4 vCPUs (AMD EPYC).", "single points in four functionals, with PBE0's charges and bond orders, in the DFT code, 2 runs (6 to 14 atoms): 85 to 186 s each on 4 vCPUs (AMD EPYC).", "PBE0 single points without and with spin–orbit coupling, in the DFT code (20 atoms): 53 s on 8 vCPUs (AMD EPYC).", "CCSD(T) in a triple-zeta basis, and MP2 in a quadruple-zeta one, in the DFT code (20 atoms): 42 s on one H200.", "PBE0 single points without and with spin–orbit coupling, in the DFT code, 2 runs (6 to 14 atoms): 50 to 89 s each on 4 vCPUs (AMD EPYC).", "CCSD(T) in a triple-zeta basis, and MP2 in a quadruple-zeta one, in the DFT code, 2 runs (6 to 14 atoms): 158 to 639 s each on 16 vCPUs (AMD EPYC).", "PBE0-D3(BJ) single points of the two unrelaxed fragments, in the DFT code (6 atoms): 52 s on 8 vCPUs (AMD EPYC)."]}